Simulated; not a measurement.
{"material": "amorphous Y₀.₇Si₀.₃O₁.₄₁N₀.₁₆ on GaN", "family": "amorphous insulators on GaN and silicon carbide", "design": {"channel": "GaN", "host": "Y", "guest": "Si", "share": 0.3, "nitrogen": 0.1}, "what": "one cell of amorphous Y₀.₇Si₀.₃O₁.₄₁N₀.₁₆", "formula": "Y28N6O57Si12", "method": "Quenched from the melt with the learned potential PET-MAD, which also gave the vibrations, and relaxed with its cell in r²SCAN (our DFT code). The gap with vibrations is from one snapshot, so its difference from the gap at rest is noisy. A gap is at Γ. It passes over one filled level for every 20 anions, and up to as many empty ones that are spread over fewer than ten atoms. The optical permittivity is from r²SCAN in VASP.", "check_against_measurements": {"summary": "Barriers for holes were compared with 18 photoemission values from three groups, mostly of simple oxides on GaN. A change of insulator within one group's values was 0.63 eV off, against 1.03 eV for predicting no change, but among the metal oxides alone it was hardly better than predicting no change. Barriers for electrons failed the same check (1.6 eV off, no better than no change), and oxynitrides, the interface's own dipole and the other properties are unchecked.", "properties": {"barrier for holes": {"bar": "missed, with an error in a change of 0.63 eV, where 0.5 was allowed and predicting no change gives 1.03", "least_change_taken_as_resolved": "0.65 eV"}}, "failed": {"barrier for electrons": "an error in a change of 1.63 eV, against a bar of 0.50 and 1.60 for predicting no change"}}, "known_limit": "Against 12 measured cases on GaN and SiC, ten of this method's conduction edges were within about 0.8 eV, as often high as low. MgO's was about 3 eV too low, and that of an oxide of Al and Ti 1.5 eV too high. So a change in the barrier for electrons between insulators was no better than predicting none.", "caveats": ["By our own rule, a cell is partly crystallised if its cations' strongest Bragg peak is over half a perfect crystal's. Glassy ones have 0.15 to 0.4 of it, and some lie between.", "The hybrid's gaps of these glasses can miss those of real films by about 2 eV either way. Silica's is 9.9 eV against a measured 8.9 (Afanas'ev and Stesmans, 2000), and MgO's barriers on GaN are 2.3 eV for holes and 0.1 for electrons, against a measured 1.2 and 2.8 (Supardan and colleagues, 2019)."], "quench_ps": 13.8, "partly_crystallised": false, "density_g_cm3": 4.199, "optical_permittivity_zz": 3.367, "gap_ev": {"r2scan": 3.935, "hse06": 4.879, "dielectric_dependent_pbe0": 6.011, "dielectric_dependent_pbe0_with_vibrations": 5.899}, "cations": {"Si": {"anions_around": 4.0, "median_bond_angstrom": 1.651}, "Y": {"anions_around": 6.214, "median_bond_angstrom": 2.308}}, "largest_force_left_ev_angstrom": 0.042, "structure_from_learned_potential": {"lattice_angstrom": [[11.49, 0.0, 0.0], [0.0, 11.49, 0.0], [0.0, 0.0, 11.49]], "sites_fractional": [["O", 0.3803, 0.7341, 0.1355], ["O", 0.1695, 0.8968, 0.1489], ["O", 0.0428, 0.994, 0.6298], ["Y", 0.1922, 0.2794, 0.9534], ["O", 0.4173, 0.2968, 0.2971], ["O", 0.3752, 0.6813, 0.4142], ["Si", 0.9627, 0.5991, 0.3514], ["O", 0.3784, 0.2871, 0.7463], ["O", 0.1966, 0.8734, 0.9238], ["Y", 0.3731, 0.1407, 0.3855], ["O", 0.4192, 0.8578, 0.5416], ["O", 0.3579, 0.8869, 0.3185], ["Y", 0.5064, 0.874, 0.1776], ["Si", 0.4395, 0.8126, 0.4092], ["O", 0.8393, 0.0945, 0.4777], ["Si", 0.2502, 0.5002, 0.1433], ["O", 0.3783, 0.9622, 0.0569], ["Si", 0.5548, 0.6722, 0.8285], ["O", 0.4465, 0.1393, 0.5689], ["Si", 0.6401, 0.0951, 0.1791], ["Y", 0.7044, 0.9654, 0.4015], ["Y", 0.0225, 0.5241, 0.0121], ["Y", 0.7144, 0.5313, 0.0433], ["N", 0.4449, 0.644, 0.9262], ["O", 0.1882, 0.1288, 0.3561], ["Y", 0.9592, 0.3125, 0.744], ["O", 0.8922, 0.7462, 0.6758], ["O", 0.5513, 0.1403, 0.7797], ["Y", 0.1374, 0.3226, 0.3191], ["O", 0.8233, 0.2142, 0.9172], ["Y", 0.8162, 0.3715, 0.2932], ["O", 0.6638, 0.9724, 0.5781], ["Y", 0.1683, 0.0219, 0.7799], ["O", 0.0401, 0.7029, 0.2914], ["Y", 0.4206, 0.4415, 0.8773], ["N", 0.7553, 0.1612, 0.2397], ["O", 0.9614, 0.6422, 0.4915], ["Y", 0.6746, 0.4782, 0.6008], ["Si", 0.2366, 0.9523, 0.0354], ["O", 0.7341, 0.648, 0.5245], ["Si", 0.8464, 0.2213, 0.5413], ["Y", 0.3917, 0.6752, 0.626], ["Y", 0.862, 0.7485, 0.8802], ["Y", 0.0376, 0.0748, 0.4528], ["O", 0.2334, 0.4579, 0.8769], ["Y", 0.8087, 0.0239, 0.9839], ["N", 0.1748, 0.6155, 0.0891], ["O", 0.232, 0.7092, 0.7149], ["Y", 0.2343, 0.6866, 0.9085], ["Y", 0.0648, 0.6323, 0.6752], ["Si", 0.4542, 0.63, 0.074], ["Y", 0.5093, 0.3363, 0.1368], ["O", 0.5453, 0.0567, 0.2806], ["O", 0.5362, 0.5649, 0.7318], ["O", 0.5785, 0.3207, 0.6525], ["O", 0.5846, 0.6595, 0.1294], ["O", 0.5609, 0.5055, 0.449], ["O", 0.9886, 0.2428, 0.5505], ["O", 0.2131, 0.0842, 0.981], ["O", 0.0023, 0.465, 0.3374], ["O", 0.1339, 0.2128, 0.7751], ["N", 0.9484, 0.1441, 0.086], ["O", 0.6565, 0.4448, 0.2116], ["O", 0.2462, 0.5158, 0.2881], ["O", 0.0615, 0.4509, 0.6729], ["O", 0.519, 0.7862, 0.7531], ["Y", 0.3809, 0.4595, 0.4165], ["O", 0.8471, 0.8496, 0.477], ["O", 0.7798, 0.332, 0.4844], ["Y", 0.2233, 0.3565, 0.6498], ["Y", 0.6426, 0.6231, 0.3322], ["O", 0.0054, 0.3382, 0.9382], ["O", 0.3239, 0.5059, 0.5935], ["O", 0.2568, 0.3173, 0.4687], ["O", 0.8614, 0.3804, 0.0945], ["O", 0.8296, 0.5931, 0.3034], ["O", 0.8726, 0.6293, 0.0344], ["O", 0.0379, 0.6487, 0.8621], ["O", 0.3819, 0.2784, 0.9882], ["O", 0.9141, 0.8753, 0.015], ["O", 0.7939, 0.9323, 0.8249], ["Si", 0.9086, 0.2682, 0.0191], ["Y", 0.9896, 0.8498, 0.1745], ["O", 0.6774, 0.9661, 0.1221], ["O", 0.8129, 0.1869, 0.6771], ["O", 0.6832, 0.6684, 0.8865], ["N", 0.5767, 0.8101, 0.354], ["Y", 0.2391, 0.724, 0.2595], ["O", 0.3504, 0.0195, 0.778], ["Y", 0.6844, 0.2899, 0.8167], ["Si", 0.9011, 0.1302, 0.225], ["Y", 0.8428, 0.9733, 0.6509], ["Si", 0.4825, 0.2215, 0.6774], ["N", 0.3953, 0.4969, 0.1033], ["O", 0.5772, 0.1593, 0.0688], ["O", 0.9355, 0.0002, 0.2792], ["O", 0.9647, 0.2281, 0.3082], ["Si", 0.8494, 0.7243, 0.5409], ["O", 0.1728, 0.3783, 0.1265], ["O", 0.7955, 0.4215, 0.7456], ["Y", 0.4262, 0.1066, 0.9345], ["Y", 0.5043, 0.9605, 0.6748], ["O", 0.6016, 0.4009, 0.9529]]}, "structure_after_r2scan": {"lattice_angstrom": [[11.622, -0.067, -0.1], [-0.067, 11.303, 0.036], [-0.1, 0.036, 11.509]], "sites_fractional": [["O", 0.3782, 0.7333, 0.1334], ["O", 0.1688, 0.8948, 0.1454], ["O", 0.0383, 0.9925, 0.6326], ["Y", 0.1926, 0.2799, 0.9542], ["O", 0.4132, 0.2932, 0.2966], ["O", 0.3718, 0.681, 0.415], ["Si", 0.9627, 0.6019, 0.3516], ["O", 0.3808, 0.2843, 0.746], ["O", 0.1986, 0.8671, 0.9215], ["Y", 0.3662, 0.1368, 0.3876], ["O", 0.4191, 0.8597, 0.5408], ["O", 0.3582, 0.8905, 0.3183], ["Y", 0.5044, 0.8748, 0.1779], ["Si", 0.4384, 0.8131, 0.4094], ["O", 0.8374, 0.0972, 0.4766], ["Si", 0.2509, 0.4954, 0.1458], ["O", 0.3765, 0.962, 0.0553], ["Si", 0.5555, 0.6722, 0.8306], ["O", 0.4482, 0.1401, 0.5677], ["Si", 0.6421, 0.0941, 0.1758], ["Y", 0.7018, 0.9688, 0.4005], ["Y", 0.0159, 0.527, 0.0196], ["Y", 0.7135, 0.5359, 0.0479], ["N", 0.448, 0.6423, 0.9274], ["O", 0.1823, 0.1242, 0.3616], ["Y", 0.9617, 0.3136, 0.745], ["O", 0.8905, 0.7482, 0.6754], ["O", 0.5532, 0.1396, 0.7798], ["Y", 0.1362, 0.3214, 0.3229], ["O", 0.8267, 0.216, 0.9141], ["Y", 0.817, 0.3708, 0.2926], ["O", 0.6628, 0.9741, 0.5766], ["Y", 0.1695, 0.0175, 0.779], ["O", 0.0426, 0.7053, 0.2927], ["Y", 0.4247, 0.4391, 0.8765], ["N", 0.7572, 0.1603, 0.2376], ["O", 0.9609, 0.6457, 0.4913], ["Y", 0.6748, 0.4811, 0.6018], ["Si", 0.2365, 0.9489, 0.0325], ["O", 0.7365, 0.6491, 0.5213], ["Si", 0.8482, 0.2251, 0.5405], ["Y", 0.3892, 0.6766, 0.6281], ["Y", 0.8608, 0.7499, 0.8785], ["Y", 0.0314, 0.0702, 0.4542], ["O", 0.2398, 0.4575, 0.8711], ["Y", 0.8039, 0.0243, 0.9821], ["N", 0.1743, 0.6106, 0.0905], ["O", 0.2305, 0.7061, 0.7152], ["Y", 0.2352, 0.6757, 0.9084], ["Y", 0.0617, 0.6345, 0.6777], ["Si", 0.4533, 0.6289, 0.0753], ["Y", 0.5079, 0.3329, 0.1398], ["O", 0.5478, 0.0586, 0.2763], ["O", 0.538, 0.5645, 0.7332], ["O", 0.5797, 0.323, 0.6543], ["O", 0.5825, 0.6601, 0.1317], ["O", 0.5613, 0.5053, 0.4485], ["O", 0.9888, 0.2451, 0.5497], ["O", 0.2112, 0.0818, 0.977], ["O", 0.0023, 0.4665, 0.3377], ["O", 0.1337, 0.2132, 0.776], ["N", 0.9478, 0.1446, 0.0869], ["O", 0.6572, 0.4427, 0.213], ["O", 0.2471, 0.5122, 0.2897], ["O", 0.0649, 0.4515, 0.6714], ["O", 0.5194, 0.7877, 0.7547], ["Y", 0.3828, 0.4574, 0.4182], ["O", 0.8466, 0.8546, 0.4766], ["O", 0.7817, 0.3374, 0.4837], ["Y", 0.2246, 0.3561, 0.6513], ["Y", 0.6443, 0.6237, 0.3338], ["O", 0.0079, 0.341, 0.9399], ["O", 0.3306, 0.5027, 0.5941], ["O", 0.2592, 0.3123, 0.4709], ["O", 0.8624, 0.3835, 0.0917], ["O", 0.8309, 0.5971, 0.3014], ["O", 0.8726, 0.6385, 0.0402], ["O", 0.035, 0.6453, 0.8642], ["O", 0.3815, 0.2764, 0.9888], ["O", 0.9169, 0.8817, 0.0075], ["O", 0.787, 0.9328, 0.823], ["Si", 0.9106, 0.2699, 0.0185], ["Y", 0.9887, 0.8495, 0.1688], ["O", 0.6765, 0.9622, 0.1211], ["O", 0.815, 0.1906, 0.6758], ["O", 0.6833, 0.6702, 0.8895], ["N", 0.5733, 0.8102, 0.3559], ["Y", 0.2386, 0.7245, 0.2574], ["O", 0.3502, 0.0181, 0.7743], ["Y", 0.687, 0.294, 0.819], ["Si", 0.9009, 0.129, 0.224], ["Y", 0.839, 0.976, 0.6512], ["Si", 0.484, 0.2219, 0.6774], ["N", 0.3938, 0.4943, 0.1061], ["O", 0.5796, 0.1584, 0.0641], ["O", 0.9334, 0.9964, 0.2776], ["O", 0.964, 0.2275, 0.3089], ["Si", 0.8509, 0.727, 0.5394], ["O", 0.1755, 0.3702, 0.1299], ["O", 0.7982, 0.4267, 0.7477], ["Y", 0.4257, 0.1059, 0.9306], ["Y", 0.5073, 0.9619, 0.6743], ["O", 0.6036, 0.4019, 0.9549]]}, "run_times": ["r²SCAN and HSE06 on the channel's crystal in our DFT code (4 atoms): 11 s on 16 vCPUs (Intel Xeon).", "melt, quench and vibrations of the glass with PET-MAD, 6 runs (103 atoms): 1,673 to 2,345 s each on 4 vCPUs (AMD EPYC).", "r²SCAN relaxation of the glass in our DFT code, 6 runs (103 atoms): 147 to 451 s each on 16 vCPUs (AMD EPYC, Intel Xeon).", "levels of the glass in our DFT code, once with HSE06 and twice with dielectric-dependent PBE0, 6 runs (103 atoms): 207 to 325 s each on 16 vCPUs (AMD EPYC, Intel Xeon).", "melt and quench of the insulator on the channel with PET-MAD, 10 runs (287 atoms): 1,504 to 4,053 s each on 16 vCPUs (AMD EPYC).", "r²SCAN relaxation of the stack in our DFT code, 10 runs (377 atoms): 368 to 850 s each on 16 vCPUs (AMD EPYC, Intel Xeon)."]}